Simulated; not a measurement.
{"formula": "Cs2MnF6", "space_group": "Fm-3m", "property": "lattice thermal conductivity", "of": {"temperature_K": 300}, "method": {"name": "the phonons' Boltzmann equation with three-phonon, four-phonon and isotope scattering but none by spins, and wave-like tunnelling between branches, on forces from r²SCAN+U", "program": "The DFT code, phono3py 4.13 and FourPhonon 1.3, with our own scripts for the force constants", "known_error": "In our tests near 300 K, some in PBEsol, crystals that were too anharmonic for this method or had imaginary modes came out at 0.3 to 4 times the measured value."}, "notes": ["The crystal is taken as perfectly ordered, and any mixing of its elements on one kind of site, as in a solid solution, would usually lower the conductivity, and greatly if their masses differ widely.", "The forces are those of the ferromagnetic state that was calculated, at 0 K. Heat that the spins carry is left out, and so is their scattering of phonons. That scattering would lower the lattice's part, above all where the spins are disordered. In our test at 300 K, MnF₂, MnO and MnTe, and NiO and Fe₂O₃ with a U, came out at 0.7 to 1.4 times their measured conductivities, but Cr₂O₃ at 3.4 times.", "Wavevectors q are in the reciprocal axes of the conventional cell.", "The remaining notes are on the crystal's structure and ground state.", "In our tests on five chlorides and bromides, the gap in r²SCAN with a U was up to 1.5 eV too narrow. We have tested no fluoride, whose gap may be several eV too narrow.", "r²SCAN+U can choose the wrong magnetic order, or give one to a crystal that really has none."], "caution": "Some of these results are doubtful; see the notes after them.", "values": {"conductivity_W_per_m_K": null}, "structure": {"cell": {"a": 8.945}, "sites": [["Cs", "8c", 0.25, 0.25, 0.25], ["Mn", "4a", 0, 0, 0], ["F", "24e", 0.203, 0, 0]], "relaxed_in": "r²SCAN+U (U = 1.7 eV on Mn)", "starting_structure": "a calculated one from the Materials Project"}, "ground_state": {"method": "r²SCAN+U", "program": "dft", "energy_above_hull_meV_per_atom": 0, "magnetic_order": "ferromagnetic", "kind_of_order_is_decided_in_this_method": false}, "notes_on_the_results": {"notes": ["The conductivity isn't settled, since at 300 K the calculated widths of its phonons are on average 15.7% of their frequencies, counting none as over 100%, and we trust this perturbation theory only up to 8%. Without four-phonon scattering, whose calculated rates are unsure once they are so high, the mean width would be 1.5%. The fitted force constants give no imaginary phonon.", "The solution itself came to 1.25 W/(m K), as a mean over directions. That and the figures below may be far off, and count as no values. In our tests, crystals that were too anharmonic mostly came out at 0.4 to 0.9 times their measured conductivities, but CuI at 4 times. The force constants were fitted to the forces in 56 randomly displaced supercells, with Born charges found by perturbation theory with PBEsol+U, on the crystal as relaxed in that, with a U of 3.9 eV on Mn.", "The heat capacity is 1.77 MJ/(m³ K). In displacements as large as classical thermal motion's, the cubic forces are 20% of the harmonic ones. The strongest bonds set that figure, which says little of a loosely held atom. Over all the modes, most of which carry little heat, the phonons' widths are on average 15.7% of their frequencies, and would be 1.5% without four-phonon scattering. Four-phonon collisions make 24% of the scattering of those that carry the heat.", "Half of the heat is carried by phonons below 28 cm⁻¹, and nine tenths below 67, in a spectrum that reaches 654 and whose widest gap runs from 333 to 495. Half is carried by free paths of over 12 nm, in modes that hold 1.0% of the heat capacity. Half is carried by phonons that are faster than 1.3 km/s, and half by those that live longer than 6.3 ps. These medians follow whichever modes still carry the heat, so more scattering can raise them.", "By frequency, in steps of 10 cm⁻¹ from zero, the shares of the heat are 10, 32, 12, 12, 14, 6, 6 and 4%, with 4% above 80. By branch, counted from the lowest at each wavevector, the first 6 carry 30, 26, 27, 1, 4 and 7%, and the other 21 together 4%.", "These are the 8 modes with the largest shares of the heat on this mesh of 1,331 wavevectors, each with its number of equivalent wavevectors, its frequency, speed and lifetime, and their joint share: branch 3 at q = (1/11, 1/11, 1/11), ×8, 15 cm⁻¹, 2.6 km/s, 39 ps, 6.6%; branch 1 at q = (2/11, 2/11, 0), ×12, 12 cm⁻¹, 1.3 km/s, 130 ps, 5.9%; branch 3 at q = (2/11, 0, 0), ×6, 18 cm⁻¹, 2.6 km/s, 48 ps, 5.4%; branch 2 at q = (1/11, 1/11, 1/11), ×8, 8 cm⁻¹, 1.3 km/s, 92 ps, 3.8%; branch 1 at q = (1/11, 1/11, 1/11), ×8, 8 cm⁻¹, 1.3 km/s, 92 ps, 3.8%; branch 2 at q = (3/11, 1/11, 1/11), ×24, 15 cm⁻¹, 1.4 km/s, 34 ps, 3.6%; branch 1 at q = (3/11, 1/11, 1/11), ×24, 15 cm⁻¹, 1.3 km/s, 29 ps, 2.6%; branch 1 at q = (3/11, 3/11, 1/11), ×24, 19 cm⁻¹, 1.2 km/s, 30 ps, 2.1%. The modes nearest Γ also stand for the longer waves that the mesh misses, so their shares, and those of the lowest frequencies, depend on the mesh. The four-phonon rates are sampled at random, so the lifetime and share of a mode that is scattered mostly that way can be far off.", "It would be 55% higher without four-phonon scattering, the same with one isotope of each element, and 1% higher by relaxation times. The rise without four-phonon scattering is more than those collisions' share suggests, partly since it rests on modes with little other scattering, which are sampled coarsely. Tunnelling between modes gives 17% of it, or 0.21 W/(m K), which is left out of the shares of the heat above. Our own correction for the longest sound waves, which phono3py's mesh samples poorly, gives 10% of the conductivity. In grains of 100 nm, whose walls scatter every phonon, it is 0.98 W/(m K), or 78% as much. That includes 0.21 W/(m K) of tunnelling, which was calculated again with the walls' scattering added to the modes' widths. Of the heat in those grains, tunnelling aside, half is carried below 37 cm⁻¹ and nine tenths below 70, and the lowest three branches carry 79%. Tunnelling isn't calculated again for the mean values without four-phonon scattering and with one isotope of each element, but is held at 0.21 W/(m K).", "By the fitted force constants, the lowest optical mode at Γ is 65 cm⁻¹, with 100% of its kinetic energy on Cs; and the lowest mode of the waves that double the cell, at L, is 32 cm⁻¹, moving the atoms mostly across the wavevector, with 60% of its kinetic energy on Cs, 26% on F and 14% on Mn. Under 40 cm⁻¹ the fit can be off by tens of cm⁻¹, and can hide a weak instability. A mode can be low because its atoms are heavy, so these shares needn't show which atom is held most loosely.", "At 300 K its phonons are strongly damped. Heat then also shifts their frequencies, which is left out, and can change the value by a third or more.", "A separate calculation of its harmonic spectrum, by frozen waves, found no imaginary mode at its own wavevectors.", "The remaining notes are on the crystal's structure and ground state.", "The magnetic order is undecided, since the lowest states are too close to rank with confidence.", "The gap depends on the order: in r²SCAN+U and on the same k-points, another state, with opposed spins and no net moment, has a gap that is 0.12 eV wider."]}, "run_times": {"this_property": ["Drawing of randomly displaced supercells: 1 s on 4 vCPUs (AMD EPYC).", "r²SCAN+U single point, 44 runs (spin-polarised): from 7 s (45 atoms, 4 k-points) to 19 s (36 atoms, 2×2×2 k-mesh) on 16 vCPUs (AMD EPYC), summing to 8.6 min.", "r²SCAN+U single point, 16 runs (spin-polarised): from 17 s (27 atoms, 2×2×2 k-mesh) to 26 s (36 atoms, 4 k-points) on 4 vCPUs, summing to 6.1 min.", "PBEsol+U single point, 2 runs (9 atoms, spin-polarised): 7 s (4×4×4 k-mesh) and 10 s (6×6×6 k-mesh) on 4 vCPUs (AMD EPYC).", "PBEsol+U relaxation (9 atoms, 4×4×4 k-mesh, spin-polarised, 5 steps): 12 s on 4 vCPUs (AMD EPYC).", "PBEsol+U single point with band energies, 3 runs (9 atoms, 6×6×6 k-mesh, spin-polarised): from 8 s (bands at 12 k-points) to 13 s (bands at 32 k-points) on 4 vCPUs, summing to 30 s.", "PBEsol+U DFPT permittivity and Born charges with their ground state (9 atoms, 4×4×4 k-mesh, further k-points of its own for the field's response, spin-polarised): 20 s on 4 vCPUs (AMD EPYC).", "phono3py and FourPhonon, phonon Boltzmann transport with three-phonon scattering and randomly sampled four-phonon processes, after a fit of force constants to given forces (9 atoms, 1,331 three-phonon q-points): 44 s on 16 vCPUs (AMD EPYC).", "Together these used 3.0 vCPU-hours."]}}